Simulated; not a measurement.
{"formula": "TiNbAl6", "space_group": "P4/mmm", "property": "electric field gradients and quadrupole couplings", "method": {"name": "r²SCAN", "program": "dft", "known_error": "In our tests on 74 crystals, 83 quadrupole couplings of various elements lay typically 10% from the measured ones, and within 25% four times in five, though small ones can be far off."}, "notes": ["The gradients are for atoms at rest. Vzz is the tensor's principal value of largest size. A coupling is the size of eQVzz/h, for the isotope's tabulated quadrupole moment Q (Stone, IAEA, INDC(NDS)-0833, 2021). A site's number counts its element's sites in the structure's order."], "caution": "Some of these results are doubtful; see the notes after them.", "values": {"sites": {"Ti": {"Vzz_1e21_V_per_m2": -2.49, "asymmetry": 0.0, "isotope": "49Ti", "quadrupole_coupling_size_MHz": 14.8, "highest_NQR_line_MHz": 3.18}, "Nb": {"Vzz_1e21_V_per_m2": -7.89, "asymmetry": 0.0, "isotope": "93Nb", "quadrupole_coupling_size_MHz": 61.1, "highest_NQR_line_MHz": 10.2}, "Al1": {"Vzz_1e21_V_per_m2": 3.84, "asymmetry": 0.0, "Vzz_axis": "along c", "isotope": "27Al", "quadrupole_coupling_size_MHz": 13.6, "highest_NQR_line_MHz": 4.09}, "Al2": {"Vzz_1e21_V_per_m2": 3.35, "asymmetry": 0.0, "Vzz_axis": "along c", "isotope": "27Al", "quadrupole_coupling_size_MHz": 11.9, "highest_NQR_line_MHz": 3.56}, "Al3": {"Vzz_1e21_V_per_m2": -1.08, "asymmetry": 0.35, "Vzz_axis": "along c", "isotope": "27Al", "quadrupole_coupling_size_MHz": 3.83, "highest_NQR_line_MHz": 1.12}}}, "structure": {"cell": {"a": 3.825, "c": 8.592}, "sites": [["Ti", "1a", 0, 0, 0], ["Nb", "1d", 0.5, 0.5, 0.5], ["Al", "1b", 0, 0, 0.5], ["Al", "1c", 0.5, 0.5, 0], ["Al", "4i", 0, 0.5, 0.2483]], "relaxed_in": "r²SCAN", "starting_structure": "a guess, made by putting other elements into another crystal's structure, and relaxing or resizing it with learned potentials"}, "ground_state": {"method": "r²SCAN", "program": "dft", "energy_above_hull_meV_per_atom": 7, "magnetic_order": "none"}, "notes_on_the_results": {"notes": ["By Löwdin's projections, Al1's p orbital along the axis of Vzz holds 0.53 electrons, and the two across it 0.73 each on average; Al2's p orbital along the axis of Vzz holds 0.57 electrons, and the two across it 0.79 each on average; Al3's p orbital along the axis of Vzz holds 0.83 electrons, and the two across it 0.72 each on average. These counts move charge from anions to cations, so they compare only between sites with like neighbours, and to about 0.03 electron. In our tests such counts followed large changes of a gradient, but not always those of about 10%.", "At Ti and Nb, a coarser mesh of k-points may change the gradient by up to a quarter, or by 0.04 × 10²¹ V/m² where it is small."]}, "run_times": {"this_property": ["r²SCAN single point with electric field gradients (8 atoms, 3,072 k-points): 8 s on 16 vCPUs (AMD EPYC).", "r²SCAN single point with electric field gradients (8 atoms, 1,440 k-points): 12 s on 4 vCPUs (AMD EPYC).", "r²SCAN single point (8 atoms, 648 k-points): 8 s on 4 vCPUs (AMD EPYC).", "Together these used 3.5 vCPU-minutes."]}}